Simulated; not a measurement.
{"formula": "Rb2PbO3", "space_group": "Pnma", "property": "point defect", "of": {"defect": "Yb on Pb's site"}, "method": {"name": "r²SCAN supercell at one k-point, searched from several starting structures in PBEsol, corrected for its size, and set against HSE06's band edges", "program": "VASP 6.6.1, with our DFT code for the band edges and the permittivity, and pydefect 0.10.1 for the correction", "known_error": "Levels of a 4f shell weren't checked against measurement, but in r²SCAN Eu's lay 1.1 and 2.9 eV nearer the valence band, in two crystals, than an empirical model of spectra puts them; formation energies were 0.5 eV off for Schottky and Frenkel pairs, nearly all in halides, and a like calculation of neutral oxygen vacancies was 0.8 eV off."}, "notes": ["Charges from +2 to −2 were calculated, in a supercell of 48 atoms whose images lie 9.6 Å apart. There, at one mean-value k-point, away from Γ, VASP relaxed 16 defect structures with PBEsol, and then, with r²SCAN, the best at each charge that the defect held. A relaxation stops, often at its first step in the second functional, once it is predicted to gain under 4 meV more in the first or 8 meV in the second, and that gain is counted. One that runs out of steps may have up to 50 meV left. The size correction (after Kumagai and Oba) uses a static permittivity of 7.5 to 12.8 by axis.", "Each charge's spin was chosen at a k-point that splits degenerate levels, and in PBEsol unless another came close there, so a higher one may be the true one. Only the nearest neighbours are listed, so longer bonds may be left out.", "The remaining notes are on the crystal's structure and ground state.", "The gap in r²SCAN is typically 20 to 30% too narrow, by our tests."], "caution": "Some of these results are doubtful; see the notes after them.", "structure": {"cell": {"a": 6.061, "b": 10.911, "c": 7.392}, "sites": [["Rb", "8d", 0.2346, 0.087, 0.1076], ["Pb", "4c", 0.2657, 0.25, 0.6571], ["O", "4c", 0.3376, 0.25, 0.3885], ["O", "8d", 0.0068, 0.1201, 0.7289]], "relaxed_in": "r²SCAN", "starting_structure": "a measured one from the Crystallography Open Database"}, "values": {"stable_charges": null, "transition_levels": null, "formation_energy_with_fermi_level_at_valence_band_top_eV": null, "formation_energy_with_fermi_level_in_mid_gap_eV": null}, "ground_state": {"method": "r²SCAN", "program": "our DFT code", "energy_above_hull_meV_per_atom": 0, "magnetic_order": "none"}, "notes_on_the_results": {"notes": ["The band edges are HSE06's, by our DFT code, 2.7 eV apart. Aligned by the mean electrostatic potential, HSE06's valence-band top lies 0.64 eV below r²SCAN's, and its conduction-band bottom 0.24 eV above r²SCAN's, whose gap is 1.85 eV with the supercell's settings. These values leave out spin–orbit coupling, which hardly changes the ground state's gap. Unless it is said below, a deep level stays put while those edges move, so its depth changes by that edge's shift.", "The defect's levels aren't settled, since at a charge of +2, 0 and −2 a run didn't finish or didn't settle.", "The study goes on without counting those runs of the defect, so none of the numbers below is settled. That leaves no calculated state at a charge of −2, though one there may be stable. It may lie far lower, so any formation energy below may be far too high, and any charge beyond those that were calculated is a guess. As the Fermi level rises through the gap, the defect's charge goes from 0 to −1. (0/−1) lies 1.61 eV above the valence-band top and 1.13 eV below the conduction-band bottom.", "At a charge of −1, with one unpaired electron and 93% of the atoms' spin on one Yb, it has 5 O at 2.02 to 2.23 Å, where Pb had 5 O at 2.03 to 2.20 Å. At a charge of 0, with two unpaired electrons and 53% of the atoms' spin on one Yb, it has 5 O at 2.03 to 2.17 Å, where Pb had 5 O at 2.03 to 2.20 Å.", "Formation energy, not settled: 1.43 eV with the Fermi level in mid-gap (1.43 eV at the valence-band top and 0.30 eV at the conduction-band bottom), under the conditions of growth that favour the defect most, with chemical potentials, counted from the elements at 0 K, of −7.12 eV for Yb and −1.77 eV for Pb, in equilibrium with O₂ gas at 1000 K and 1 bar, solid Rb₄PbO₄ from the Materials Project and solid RbYbO₂ from the Materials Project.", "At a charge of −1 the defect can capture a hole from the valence-band top, which frees 1.61 eV. Its luminescence isn't settled, since its levels aren't, so these numbers are only for information. The atoms then move, by 2.2 amu^½ Å in mass-weighted distance, and give 0.58 eV to phonons, so the emission peaks at 1.03 eV. Of that relaxation, 0.35 eV is the correction for the cell's size, mostly for the ions' polarisation beyond it. The motion and its forces are only those within the cell. By the forces that set off that motion, the phonons' mean energy is 41 meV, and so the Huang–Rhys factor is 14. That makes the band 0.36 eV wide at half its height in the cold, and 0.45 eV at 300 K. The two states' parabolas cross 0.45 eV up, which is the classical barrier to capture without light. Any error in HSE06's gap passes into these energies.", "At a charge of +2, 0 and −2 at least one starting structure didn't settle, or rearranged the whole cell, and is left out. Where Yb has a partly filled d or f shell, its levels are less sure, since r²SCAN misplaces such a shell. At a charge of +2 a state with two unpaired electrons lay lowest in PBEsol, but had some of its charge in a band. So the one that was kept, with no unpaired electrons, may be an excited state, and that charge more stable than it seems. Spin–orbit coupling is left out, though it is strong in the f shell of Yb."]}, "run_times": {"this_property": ["Our DFT code, r²SCAN single point (24 atoms, 24 k-points): 15 s on 4 vCPUs (Intel Xeon).", "Our DFT code, HSE06 single point with band energies (24 atoms, 24 k-points, bands at 1 k-point): 97 s on 16 vCPUs (AMD EPYC).", "Our DFT code, r²SCAN single point with band energies (24 atoms, 54 k-points, bands at 4 k-points): 31 s on 4 vCPUs (Intel Xeon).", "Our DFT code, r²SCAN DFPT Γ-point phonons, permittivity and Born charges with their ground state (24 atoms, 36 k-points, further k-points of its own for the field's response): 3.9 min on 16 vCPUs (Intel Xeon).", "pydefect, finite-size charge corrections, 13 runs: 2 to 4 s each on 4 vCPUs (Intel Xeon), summing to 45 s.", "Its runs, timed or not, include those on the perfect crystal, and any on an element, but not those behind its hull of competing phases."]}}